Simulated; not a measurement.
{"formula": "FeOF", "space_group": "Pmn2_1", "property": "orbital make-up of the electronic states", "method": {"name": "r²SCAN+U (U = 2.5 eV on Fe), with Löwdin's projections of the states", "program": "our DFT code", "known_error": "In our tests on eleven compounds of Cr to Ni, VASP's U, which acts on other orbitals than our DFT code's, gave the d states 1 to 9 points more of the valence edge, in one made the lowest empty state another band's, and moved the d states' centre up by up to 0.4 eV and the anion's p down by up to 0.6 in the five where those were compared, while another choice of orbitals often changes a share by 10 to 60% of itself."}, "notes": ["Our DFT code projects the states on free atoms' orbitals, made orthogonal by Löwdin's method, and our own script averages over energy, so counts and shares are approximate.", "A shell's centre is the mean energy of the middle 80% of its filled states, over all its element's atoms, and its marks are the means around their 10% and 90% points. Its count includes its share of the bonds, so a formally empty shell has one too.", "What a shell has below the lowest energy that is counted, as in the 2s bands of N, O and F, is left out, so its count can be short.", "Energies are from the valence-band top, and states are counted down to −12 eV. A shell may have gaps between its marks, so its centre is a mean and needn't be a level. Weight in a distant band can pull a mark far out, and the centre too.", "The U lowers the filled states of the shell that it acts on and raises the empty ones, so these figures depend on its size.", "The shares of the highest filled and the lowest empty state are means over any states that are degenerate with them. Those within 0.3 eV can differ, since a flatter band nearby can outweigh that state.", "The rest of the states lies in shells that aren't named, such as most elements' outer s, or in no orbital, as between the atoms. Most metals' empty p shells aren't projected on, so their neighbours' counts and shares take in part of that weight.", "The remaining notes are on the crystal's structure and ground state.", "A non-collinear magnetic order, of which none was calculated, may be lower.", "In our tests on oxides, the gap in r²SCAN with a U missed measured ones by 0.5 eV on average, and was about as often too wide as too narrow.", "r²SCAN+U can choose the wrong magnetic order, or give one to a crystal that really has none."], "values": {"filled_shells": {"Fe 3d": {"electrons_per_atom": 5.6, "centre_eV": -5.35, "lower_mark_eV": -6.9, "upper_mark_eV": -1.4}, "O 2p": {"electrons_per_atom": 5.1, "centre_eV": -2.28, "lower_mark_eV": -5.8, "upper_mark_eV": -0.3}, "F 2p": {"electrons_per_atom": 5.7, "centre_eV": -4.03, "lower_mark_eV": -6.2, "upper_mark_eV": -2.3}}, "shares_within_0.3_eV_of_the_valence_band_top_percent": {"O 2p": 70, "Fe 3d": 21, "F 2p": 7, "the rest": 2}, "shares_within_0.3_eV_of_the_conduction_band_bottom_percent": {"Fe 3d": 92, "O 2p": 5, "F 2p": 2, "the rest": 1}, "shares_of_the_highest_filled_state_percent": {"O 2p": 63, "Fe 3d": 27, "F 2p": 9, "the rest": 1}, "shares_of_the_lowest_empty_state_percent": {"Fe 3d": 92, "O 2p": 4, "the rest": 3}}, "structure": {"cell": {"a": 3.044, "b": 4.641, "c": 4.695}, "sites": [["Fe", "2a", 0, 0.2078, 0], ["O", "2a", 0, 0.9474, 0.3061], ["F", "2a", 0, 0.5494, 0.7]], "relaxed_in": "r²SCAN+U (U = 2.5 eV on Fe)", "starting_structure": "a calculated one from the Materials Project"}, "ground_state": {"method": "r²SCAN+U", "program": "our DFT code", "energy_above_hull_meV_per_atom": 7, "magnetic_order": "antiferromagnetic"}, "run_times": {"this_property": ["Our DFT code, r²SCAN+U single point with density of states (6 atoms, 288 k-points, 2,592-point k-mesh for the density of states, spin-polarised): 31 s on 16 vCPUs (AMD EPYC)."]}}